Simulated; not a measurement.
{"formula": "BaSi6N8", "space_group": "Imm2", "property": "electronic permittivity and Born charges", "method": {"name": "HSE06 perturbation theory, with the ions held, on the structure from r²SCAN", "program": "dft", "known_error": "In our tests of HSE06 on 19 crystals without moments, the electronic permittivity was typically 2% from the measured one, and at worst 35% too low."}, "notes": ["Those differ slightly, which adds to the error of any difference between the runs, and can by itself fail a check.", "The indices and the reflectance, at normal incidence, hold well below the gap and above the vibrations, and the polarisability is by Clausius and Mossotti's relation. A single permittivity is a mean over directions, and the single index and the reflectance follow from the mean electronic permittivity. The principal indices are listed lowest first, and the birefringence is their spread.", "Tensors have x along a and y in the plane of a and b, and a Born tensor is that of the atom at its site's listed position, with a row for each direction of the field. An element's sites are numbered in the structure's order.", "The structure's stability wasn't tested in HSE06.", "The remaining notes are on the crystal's structure and ground state.", "The gap in r²SCAN is typically 20 to 30% too narrow, by our tests."], "caution": "Some of these results are doubtful; see the notes after them.", "values": {"electronic_permittivity": 4.31, "refractive_index": 2.08, "principal_refractive_indices": [2.054, 2.074, 2.101], "birefringence": 0.047, "reflectance_below_the_gap": 0.122, "electronic_polarisability_Å3_per_formula_unit": 22.5, "electronic_permittivity_tensor": [[4.22, 0, 0], [0, 4.3, 0], [0, 0, 4.41]], "born_charges_e": [{"site": "Ba", "mean": 2.84, "tensor": [[2.98, 0, 0], [0, 2.69, 0], [0, 0, 2.83]]}, {"site": "Si1", "mean": 2.67, "tensor": [[2.91, 0, 0], [0, 2.31, -0.22], [0, -0.17, 2.78]]}, {"site": "Si2", "mean": 3.27, "tensor": [[3.05, -0.26, 0.03], [-0.18, 3.48, -0.02], [-0.06, 0.04, 3.26]]}, {"site": "N1", "mean": -2.62, "tensor": [[-2.19, 0, 0.16], [0, -3.47, 0], [0.1, 0, -2.21]]}, {"site": "N2", "mean": -2.65, "tensor": [[-3.07, 0, 0], [0, -2.05, -0.31], [0, -0.32, -2.81]]}, {"site": "N3", "mean": -2.67, "tensor": [[-2.62, 0.84, -0.11], [0.78, -2.55, -0.29], [-0.22, -0.12, -2.85]]}]}, "structure": {"cell": {"a": 7.938, "b": 9.356, "c": 4.841}, "sites": [["Ba", "2a", 0, 0, 0], ["Si", "4d", 0, 0.3715, 0.4835], ["Si", "8e", 0.2011, 0.3392, 0.9884], ["N", "4c", 0.2154, 0, 0.5445], ["N", "4d", 0, 0.3176, 0.1386], ["N", "8e", 0.1794, 0.2982, 0.6371]], "relaxed_in": "r²SCAN", "starting_structure": "a calculated one from the Materials Project"}, "ground_state": {"method": "r²SCAN", "program": "dft", "energy_above_hull_meV_per_atom": 0, "magnetic_order": "none"}, "notes_on_the_results": {"notes": ["The field's k-mesh was a little too coarse. So HSE06's response is corrected by two thirds of the change that r²SCAN shows from that mesh to a converged one, since HSE06's electronic permittivity changed by about that share in our tests. Uncorrected, the mean electronic permittivity is 4.29."]}, "run_times": {"this_property": ["HSE06 single point (15 atoms, 3×3×3 k-mesh): 12 s on 16 vCPUs (AMD EPYC).", "HSE06 DFPT permittivity and Born charges with their ground state (15 atoms, 3×3×3 k-mesh): 4.9 min on 16 vCPUs (AMD EPYC).", "r²SCAN DFPT permittivity and Born charges with their ground state (15 atoms, 3×3×3 k-mesh): 55 s on 4 vCPUs (AMD EPYC).", "r²SCAN DFPT permittivity and Born charges with their ground state (15 atoms, 45 k-points, 45-point k-mesh for the density and further k-points of its own for the field's response): 8 s on 16 vCPUs (AMD EPYC).", "Together these used 87 vCPU-minutes."]}}